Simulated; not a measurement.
{"formula": "BaMg2As2", "space_group": "P-3m1", "property": "point defect", "of": {"defect": "As vacancy"}, "method": {"name": "HSE06 supercell at one k-point, with the atoms held where r²SCAN+rVV10 left them after a search in PBEsol, and corrected for its size", "program": "VASP 6.6.1, with our DFT code for the band gap and the permittivities, and pydefect 0.10.1 for the correction", "known_error": "Seven anion vacancies' levels were 0.5 eV from measured ones on average."}, "notes": ["Charges from +3 to +1 were calculated, in a supercell of 50 atoms whose images lie 10.9 Å apart. There, at one mean-value k-point, away from Γ, VASP relaxed six defect structures with PBEsol, and then, with r²SCAN+rVV10, the best at each charge that the defect held. A relaxation stops, often at its first step in the second functional, once it is predicted to gain under 4 meV more in the first or 8 meV in the second, and that gain is counted. One that runs out of steps may have up to 50 meV left. The size correction (after Kumagai and Oba) uses a static permittivity of 13.5 to 15.6 by axis.", "A shallow level's depth isn't the hybrid's own, since the model takes its mass and permittivity from the study in r²SCAN.", "The remaining notes are on the crystal's structure and ground state.", "The gap in r²SCAN+rVV10 is typically 20 to 30% too narrow, by our tests."], "caution": "Some of these results are doubtful; see the notes after them.", "structure": {"cell": {"a": 4.47, "c": 7.724}, "sites": [["Ba", "1a", 0, 0, 0], ["Mg", "2d", "1/3", "2/3", 0.3772], ["As", "2d", "1/3", "2/3", 0.7265]], "relaxed_in": "r²SCAN+rVV10", "starting_structure": "a calculated one from the Materials Project"}, "values": {"host_band_gap_eV": 1.67, "stable_charges": [3, 2, 1, 0], "further_charges_may_be_stable": true, "transition_levels": [{"charges": "+3/+2", "above_valence_band_eV": 0.01, "below_conduction_band_eV": 1.66}, {"charges": "+2/+1", "above_valence_band_eV": 0.45, "below_conduction_band_eV": 1.22}, {"charges": "+1/0", "above_valence_band_eV": 1.64, "below_conduction_band_eV": 0.03, "kind": "shallow donor"}]}, "ground_state": {"method": "r²SCAN+rVV10", "program": "our DFT code", "energy_above_hull_meV_per_atom": 0, "magnetic_order": "none"}, "notes_on_the_results": {"notes": ["VASP then ran HSE06 on three of the defect's structures and on the perfect cell, with the atoms held. Those are the states that were stable in r²SCAN or might become so, and the hybrid hasn't tested any other charge. The valence-band top is the perfect cell's highest level, moved by r²SCAN's step from its k-point to the true top, and the gap of 1.7 eV is HSE06's by our DFT code.", "As the Fermi level rises through the gap, the defect's charge goes from +3 to +2, then +1, then 0. (+3/+2) lies 0.01 eV above the valence-band top and 1.66 eV below the conduction-band bottom. (+2/+1) lies 0.45 eV above the valence-band top and 1.22 eV below the conduction-band bottom. (+1/0) is shallow: no supercell had that charge, and a hydrogen-like model with a calculated band mass of 0.38 free-electron masses binds it by roughly 0.026 eV. No negative state was found to be stable in the gap.", "Counting from the valence-band top, the study from r²SCAN+rVV10's energies, in the same gap, has (+2/+1) at 0.43 eV; (+1/0) shallow, about 0.026 eV from the conduction-band bottom by a hydrogen-like model.", "At a charge of +3, its 4 nearest Mg (at first 2.70 Å away) move by 0.2 to 0.6 Å outwards. At a charge of +2, with one unpaired electron and 50% of the atoms' spin on three Ba, one Mg and two As, its 4 nearest Mg (at first 2.70 Å away) move by up to 0.3 Å outwards. At a charge of +1, its 4 nearest Mg (at first 2.70 Å away) move about 0.05 Å outwards.", "No run was made at a charge of 0, so a deeper state there isn't ruled out. No run was made at a negative charge, since the search stops where PBEsol shows no level of the defect's own for more electrons, so such a state isn't ruled out. That near the valence-band top, and at so high a charge, (+3/+2) may not lie in the gap at all, given the error of the correction for the cell's size. No search was made for a distortion that traps its electron on the host's atoms, and one so light is taken to stay free."]}, "run_times": {"this_property": ["Our DFT code, r²SCAN single point, 2 runs (5 atoms): 5 s (75 k-points) and 10 s (375 k-points) on 4 vCPUs (AMD EPYC).", "Our DFT code, r²SCAN single point with band energies, 4 runs (5 atoms): from 6 s (75 k-points, bands at 12 k-points) to 11 s (75 k-points, bands at 68 k-points) on 4 vCPUs (AMD EPYC), summing to 33 s.", "Our DFT code, HSE06 single point with band energies (5 atoms, 144 k-points, bands at 1 k-point): 24 s on 16 vCPUs (AMD EPYC).", "Our DFT code, r²SCAN DFPT Γ-point phonons, permittivity and Born charges with their ground state (5 atoms, 144 k-points, 320-point k-mesh for the density and further k-points of its own for the field's response): 25 s on 16 vCPUs (AMD EPYC).", "pydefect, finite-size charge corrections, 12 runs: 2 to 3 s each on 4 vCPUs, summing to 31 s.", "Its runs, timed or not, include those on the perfect crystal, and the semilocal search for the defect's structures."]}}